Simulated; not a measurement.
{"formula": "La6CuGa5", "space_group": "Cmmm", "property": "orbital make-up of the electronic states", "method": {"name": "r²SCAN, with Löwdin's projections of the states", "program": "our DFT code", "known_error": "In our tests on 61 crystals, our DFT code and VASP agreed within 0.05 eV on a centre and 1 point on a share nine times in ten, but another choice of orbitals often changes a share by 10 to 60% of itself, and typically moves a centre by 0.1 eV, or by 0.3 for an early metal's d and 0.7 for a metal's p."}, "notes": ["Our DFT code projects the states on free atoms' orbitals, made orthogonal by Löwdin's method, and our own script averages over energy, so counts and shares are approximate.", "A shell's centre is the mean energy of the middle 80% of its filled states, over all its element's atoms, and its marks are the means around their 10% and 90% points. Its count includes its share of the bonds, so a formally empty shell has one too.", "Energies are from the Fermi level, and states are counted down to −12 eV, or −17 for La 5d, Ga 4s and Ga 4p. A shell may have gaps between its marks, so its centre is a mean and needn't be a level. Weight in a distant band can pull a mark far out, and the centre too.", "Densities of states are of both spins, and are converged to about 5%, except beside narrow peaks and in dips. Those at the Fermi level are averaged over about 0.1 eV, so beside a steep edge they take in its tail.", "The rest of the states lies in shells that aren't named, such as most elements' outer s, or in no orbital, as between the atoms. Most metals' empty p shells aren't projected on, so their neighbours' counts and shares take in part of that weight.", "The d shell of La is wide enough to take in part of the neighbours' states, so its weight in the filled states and at the Fermi level can be too high.", "The f shell of La is empty in the free atom, so its count is mixed in from other states, and its weight in the filled states and at the Fermi level depends much on the projection."], "values": {"filled_shells": {"La 5d": {"electrons_per_atom": 2.2, "centre_eV": -1.86, "lower_mark_eV": -5.8, "upper_mark_eV": -0.2}, "La 4f": {"electrons_per_atom": 0.2, "centre_eV": -1.01, "lower_mark_eV": -3.6, "upper_mark_eV": -0.1}, "Cu 3d": {"electrons_per_atom": 9.7, "centre_eV": -2.68, "lower_mark_eV": -2.8, "upper_mark_eV": -2.3}, "Ga 4s": {"electrons_per_atom": 1.2, "centre_eV": -5.84, "lower_mark_eV": -6.5, "upper_mark_eV": -4.1}, "Ga 4p": {"electrons_per_atom": 2.0, "centre_eV": -1.36, "lower_mark_eV": -3.3, "upper_mark_eV": -0.3}}, "states_at_the_fermi_level_per_eV_per_atom": 0.88, "mean_states_per_eV_per_atom_in_ranges_from_the_fermi_level": {"−1.5 to 0 eV": 0.81, "−0.3 to 0 eV": 1.03, "0 to 0.3 eV": 0.66, "0 to 1.5 eV": 1.01}, "shares_at_the_fermi_level_percent": {"La 5d": 56, "Ga 4p": 28, "La 4f": 6, "Cu 3d": 3, "Ga 4s": 2, "the rest": 5}, "states_at_the_fermi_level_per_eV_per_atom_of_its_element": {"La 5d": 0.98, "La 4f": 0.11, "Cu 3d": 0.27, "Ga 4s": 0.035, "Ga 4p": 0.6}}, "structure": {"cell": {"a": 5.31, "b": 15.952, "c": 7.534}, "sites": [["La", "4k", 0, 0, 0.2461], ["La", "8n", 0, 0.3352, 0.2474], ["Cu", "2b", 0.5, 0, 0], ["Ga", "2c", 0.5, 0, 0.5], ["Ga", "4i", 0, 0.1644, 0], ["Ga", "4j", 0, 0.1669, 0.5]], "relaxed_in": "r²SCAN", "starting_structure": "a calculated one from the Alexandria database"}, "ground_state": {"method": "r²SCAN", "program": "our DFT code", "energy_above_hull_meV_per_atom": 83, "magnetic_order": "none"}, "notes_on_the_results": {"notes": ["Within 1.5 eV of the Fermi level the density of states, per eV and atom and averaged over about 0.1 eV, is highest (1.93) at +1.10 eV. Within 1.5 eV of the Fermi level it is lowest (0.26) at +0.45 eV."]}, "run_times": {"this_property": ["Our DFT code, r²SCAN single point with density of states (12 atoms, 245 k-points, 1,521-point k-mesh for the density of states): 54 s on 16 vCPUs (AMD EPYC)."]}}